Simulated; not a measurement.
{"series": "Interstitials at the 30° Shockley partial in Ge", "what_changes": "the defect", "about": "These values are gathered from the members' own records, and the series may have further members that aren't given here. A pair of members is compared in the methods that have both. The methods disagree on it if two put it in opposite orders, each by more than any stated margin, and it's otherwise too close to tell if one is within that margin. Signs are counted likewise. A percentage is null where the mean size is within the margin. Agreement between methods doesn't show that they're right.", "quantities": [{"quantity": "the binding energy at the best place found, with the Fermi level at mid-gap unless a note says otherwise, in eV (positive for attraction)", "methods_and_checks": ["Plane-wave PAW DFT, on periodic arrays of dislocations 1 to 4 nm apart. r²SCAN relaxed the structures, and the other methods are single points. This kind of calculation missed its small check against measurements. In Si, r²SCAN binds neutral O 44% and neutral B 90% more strongly than measured, and neutral Au 53% more weakly, though measurements average over sites. A weaker check of sites, mostly against images of nitride alloys, passed with 9 of 10: in eight cases in GaN, AlN and diamond (four from one experiment) r²SCAN puts the solute on the observed side of the core, as its size alone would, and in GaN it picks the dislocation that gathers more Al, but not the one that gathers more Mg. Binding energies in other hosts, and the charge levels, are unchecked."], "members": [{"member": "H", "note": "Its charge is −1 at the core and +1 in the perfect crystal. Its record lists doubts.", "r²SCAN": 0.66, "HSE06": 0.7, "dielectric-dependent r²SCAN hybrid": 0.68}, {"member": "He", "note": "Its record lists doubts.", "r²SCAN": 0.56, "HSE06": 0.55, "dielectric-dependent r²SCAN hybrid": 0.56}, {"member": "Li", "note": "Its charge is +1 at the core and +1 in the perfect crystal. Its record lists doubts.", "r²SCAN": 0.37, "HSE06": 0.34, "dielectric-dependent r²SCAN hybrid": 0.37}, {"member": "B", "note": "Its charge is −1 at the core and +1 in the perfect crystal. Its record lists doubts.", "r²SCAN": 1.67, "HSE06": 1.79, "dielectric-dependent r²SCAN hybrid": 1.69}, {"member": "C", "note": "Its charge is −1 at the core and 0 in the perfect crystal. Its record lists doubts.", "r²SCAN": 1.83, "HSE06": 1.8, "dielectric-dependent r²SCAN hybrid": 1.86}, {"member": "N", "note": "Its charge is −1 at the core and −1 in the perfect crystal. Its record lists doubts.", "r²SCAN": 1.59, "HSE06": 1.65, "dielectric-dependent r²SCAN hybrid": 1.61}, {"member": "O", "note": "Its record lists doubts.", "r²SCAN": 0.81, "HSE06": 0.83, "dielectric-dependent r²SCAN hybrid": 0.83}, {"member": "F", "note": "Its charge is −1 at the core and −1 in the perfect crystal. Its record lists doubts.", "r²SCAN": 0.76, "HSE06": 0.74, "dielectric-dependent r²SCAN hybrid": 0.76}, {"member": "Na", "note": "Its charge is +1 at the core and +1 in the perfect crystal. Its record lists doubts.", "r²SCAN": 1.33, "HSE06": 1.34, "dielectric-dependent r²SCAN hybrid": 1.33}, {"member": "Cl", "note": "Its charge is −1 at the core and +1 in the perfect crystal. Its record lists doubts.", "r²SCAN": 2.27, "HSE06": 2.28, "dielectric-dependent r²SCAN hybrid": 2.29}, {"member": "Ti", "note": "Its charge is 0 at the core and +1 in the perfect crystal. Its record lists doubts.", "r²SCAN": 0.25, "HSE06": 0.2, "dielectric-dependent r²SCAN hybrid": 0.22}, {"member": "Fe", "note": "Its charge is −1 at the core and +1 in the perfect crystal. Its record lists doubts.", "r²SCAN": 0.46, "HSE06": 0.36, "dielectric-dependent r²SCAN hybrid": 0.44}, {"member": "Co", "note": "Its charge is +1 at the core and +1 in the perfect crystal. Its record lists doubts.", "r²SCAN": 0.45, "HSE06": 0.23, "dielectric-dependent r²SCAN hybrid": 0.4}, {"member": "Ni", "note": "Its record lists doubts.", "r²SCAN": 0.57, "HSE06": 0.53, "dielectric-dependent r²SCAN hybrid": 0.57}, {"member": "Cu", "note": "Its charge is −1 at the core and +1 in the perfect crystal. Its record lists doubts.", "r²SCAN": 0.57, "HSE06": 0.54, "dielectric-dependent r²SCAN hybrid": 0.55}, {"member": "Ge", "note": "Its record lists doubts.", "r²SCAN": 1.69, "HSE06": 1.63, "dielectric-dependent r²SCAN hybrid": 1.7}, {"member": "Pd", "note": "Its record lists doubts.", "r²SCAN": 0.77, "HSE06": 0.74, "dielectric-dependent r²SCAN hybrid": 0.78}, {"member": "Ag", "note": "Its charge is +1 at the core and +1 in the perfect crystal. Its record lists doubts.", "r²SCAN": 1.15, "HSE06": 1.12, "dielectric-dependent r²SCAN hybrid": 1.14}], "agreement": {"margin": 0.03, "all methods": {"on_each_member's_sign": {"agree": 18, "disagree": 0}, "on_each_pair's_order": {"agree": 142, "disagree": 1, "too_close_to_tell": 10}}, "HSE06 against r²SCAN": {"on_each_member's_sign": {"agree": 18, "disagree": 0}, "on_each_pair's_order": {"agree": 142, "disagree": 1, "too_close_to_tell": 10}, "mean_difference": -0.0217, "mean_absolute_difference_as_percent_of_the_mean_size": 5.1, "mean_absolute_difference_in_changes_between_members_as_percent_of_their_mean_size": 10.7}, "dielectric-dependent r²SCAN hybrid against r²SCAN": {"on_each_member's_sign": {"agree": 18, "disagree": 0}, "on_each_pair's_order": {"agree": 146, "disagree": 0, "too_close_to_tell": 7}, "mean_difference": 0.00111, "mean_absolute_difference_as_percent_of_the_mean_size": 1.6, "mean_absolute_difference_in_changes_between_members_as_percent_of_their_mean_size": 3.4}}}]}